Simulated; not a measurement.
{"property": "capture of carriers at a defect's level", "host": "monoclinic HfO₂", "formula": "HfO2", "space_group": "P2_1/c", "defect": "In on a site of Hf next to Mg on a site of Hf", "symbol": "In_Hf–Mg_Hf", "level": "(-1/-2)", "series": ["Capture at the levels of In_Hf–Mg_Hf in monoclinic HfO₂", "Capture at the (-1/-2) level of In_Hf in monoclinic HfO₂, alone and with a neighbouring defect", "Capture at the (-1/-2) level of Mg_Hf in monoclinic HfO₂, alone and with a neighbouring defect"], "method": "Every value is calculated by DFT, and not measured, in our plane-wave PAW DFT code. Each is under its method's name: the screened hybrid HSE06; DD-r²SCAN, which is r²SCAN with a share of 1/ε∞ = 0.22 of unscreened exact exchange; the middle-range hybrid HISS; or plain r²SCAN, whose gap is too narrow. The cell has 144 sites, on r²SCAN's lattice, with one mean-value k-point and smooth cutoffs centred on 510 eV (HSE06 and HISS) and 540 eV (DD-r²SCAN and r²SCAN). Each charge's start came from a search of many sites, shapes and spins in r²SCAN and HSE06, on an earlier build. HSE06 relaxed those starts. To find two states that a downhill path joins, one charge's structure is then given the other charge and relaxed. Each method relaxed both states at those spins, and followed each along the line through the minima, with closed shells kept unpolarised. Lower electronic states were searched for at both minima's structures, and not at the other points. The points take a looser SCF tolerance than the default, which moved a test's energy by under 0.2 meV. Where the carrier leaves its orbital on the defect, the difference of the two curves is extended as a straight line. Levels have Kumagai and Oba's correction (Phys. Rev. B 89, 195205), and count from that method's own band edges. The ions beyond the cell are added, as a second vibration that a point charge displaces, to the relaxation energies, Huang–Rhys factors, light, barriers and cross-sections. Cross-sections follow Alkauskas, Yan and Van de Walle (Phys. Rev. B 90, 075202), on each method's anharmonic curves. All take HSE06's electron–phonon coupling with the bands within 26 meV of the edge, uncorrected for the cell's charge, and a point charge's Sommerfeld factor at HSE06's harmonic mean mass. That analysis is by our own code. There is no spin–orbit coupling, dispersion term, vibrational entropy or narrowing of the gap by vibrations.", "lab_check": {"result": "This kind missed most of the marks that were set before it was compared with measurements. Only its levels passed. The figures are HSE06's, mostly for Si, Ge and GaN, and no gate oxide or silicon nitride was checked.", "levels": "Passed in HSE06 and DD-r²SCAN, and missed in the other two. 55 of 57 were found, and missed by 0.13 eV on average (10% of the gap), and by up to 0.67. DD-r²SCAN's missed by 0.13, HISS's by 0.18 and r²SCAN's by 0.28. Differences within a host missed by 0.14 eV, which is 90% of their mean size, though those over 0.2 eV had the right sign in 93% of pairs. The only three in oxides (Ga₂O₃ and ZnO) were all about 0.4 eV too shallow (34 to 71% of their depth). HSE06's gaps of GaN and AlN are 8% too narrow, and the other hybrids' 5 to 16% too wide. Oxides' gaps may be further off.", "relaxation_energies": "Missed. 20 were too large by 0.17 eV on average (53% of the measured mean), as an offset and not a factor, and the other hybrids' were larger still. In GaN about 0.07 eV of that comes from how the measured ones are defined. Changes within a host were good to 28%, and those over 0.1 eV had the right sign in 96% of pairs. Ten phonon energies were 37% too low, largely as they leave out the ions beyond the cell.", "light": "Missed. All 16 energies were too low, by 0.45 eV on average (17%; DD-r²SCAN's missed by 12% and HISS's by 11%) and by up to 1.3 in ZnO, though changes over 0.2 eV within a host all had the right sign. Ten widths in GaN were within 11% on average, but their order was unreliable.", "cross_sections": "Missed badly. 30 of 44 got a value. The 16 that release under three times their relaxation energy were off by a median factor of 10, and by up to 10⁵. The other 14 were off by a median factor of about 6,000, and by up to 10¹⁰ or more, nearly all too low, as were all 7 at attractive centres.", "barriers": "Missed. The cross-sections' own had a value for only 11, which missed by 0.02 eV on average, or as much as their size. Of the 16 classical barriers on the curves, 8 were under 0.1 eV, and the rest were 0.12 to 2.3 eV. So a high barrier or a small cross-section here doesn't show that the real capture is slow."}, "known_error": "A random sample, of 69 levels of 25 defects, was repeated in HSE06 in a cell about twice as large, at one k-point. In gaps over 2 eV the levels moved by 0.3% of the gap on average, the relaxation energies by 1.5% of their mean and the barriers by 5% of theirs. In narrower gaps those were 1.3%, 7% and 27%, the last mostly in a few cases. Cross-sections typically moved under twofold, but at worst by over 10⁵ (in Ge). By the later, fuller set of those repeats, about one in nine distances between the minima, and one in seven Huang–Rhys factors, moved by 10% or more. Searching 26 crossings in all coordinates changed their barriers by about 20% of their mean, and lowered 5 by over 0.1 eV. In a small cell, VASP's HSE06 repeated 172 sums of the two relaxation energies to 0.3% of their mean in the wider gaps, and to 0.5% in the narrower. In one more it ended in another electronic state, and was 55% higher. A barrier that rests on an extended curve is rough. Searching 61 defects again, with three times the random moves, found a lower state at 7 of their 183 stable charges (4%).", "definitions": "Q is the mass-weighted distance along the straight line from the higher charge's minimum (x = 0) to the lower's (x = 1). A charge's relaxation energy is its energy at the other's structure above its own minimum. Its phonon energy is from the cell's curvature along Q about that minimum, and its Huang–Rhys factor counts the phonons in its relaxation. A barrier on the curves is the least classical energy at which the two states meet, with the carrier at its band's edge. Tunnelling or a crossing off the line can make a real activation energy far lower, and a repulsive centre's field adds to it. Marcus's is (released − λ)²/4λ, for the mean relaxation energy λ, where the two are within twofold. A capture is inverted if it releases more than the final charge's relaxation energy. Light's energies are vertical ones, between the level and that band's edge. They're given where they lie in the gap and both charges keep the carrier on the defect, and don't show that it glows. A width is at half height, for a Gaussian. It takes one vibration along the line for all those in the cell, and so is narrower than they would give wherever soft and stiff ones both take part. A cross-section is for direct capture by many phonons alone, into one final structure, and is the coefficient over √(3kT/m), with the density-of-states mass. It leaves out capture through excited or hydrogen-like states, other vibrations, Auger capture and light, so a real one can be far larger. The carrier is taken to be in its band, though many oxides trap holes by themselves. A host's atom between the sites, with an empty site beside it, has sometimes just swung aside by about 1 Å, with its bonds whole. A small v is a vacancy.", "notes_with_values_in_HSE06_unless_they_name_another_method": ["In this host HSE06 traps a hole with no defect, about 0.11 eV from its band's edge. So a defect binds one only by as much as its level is deeper than that.", "Some of these results are doubtful; see the notes after them."], "band_gap_eV": {"HSE06": 5.72, "DD-r²SCAN": 6.58, "HISS": 6.58, "r²SCAN": 4.59}, "level_above_valence_band_eV": {"HSE06": 2.18, "DD-r²SCAN": 2.34, "HISS": 2.67, "r²SCAN": 1.14}, "distance_between_the_minima_u½Å": {"HSE06": 5.67, "DD-r²SCAN": 5.68, "HISS": 5.7, "r²SCAN": 4.62}, "longest_move_of_an_atom_Å": {"HSE06": 0.79, "DD-r²SCAN": 0.8, "HISS": 0.81, "r²SCAN": 0.75}, "part_of_each_relaxation_energy_from_ions_beyond_the_cell_eV": 0.28, "states": [{"charge": -1, "net_spin_μB": 0, "structure_in_HSE06": "One In lies on a 7-fold site of Hf, with 6 O at 2.08 to 2.31 Å. One Mg lies on a 7-fold site of Hf, with 7 O at 2.03 to 2.30 Å. Those two atoms are 3.59 Å apart. Of the host's other atoms, these have drawn together: O–O from 2.79 to 1.46 Å.", "relaxation_is_a_rough_one_from_an_extended_curve_in": "HSE06", "relaxation_energy_eV": {"HSE06": 2.99, "DD-r²SCAN": 3.11, "HISS": 3.81, "r²SCAN": 1.55}, "phonon_energy_meV": {"HSE06": 81, "DD-r²SCAN": 81, "HISS": 88, "r²SCAN": 70}, "Huang_Rhys_factor": {"HSE06": 37.0, "DD-r²SCAN": 38.0, "HISS": 43.0, "r²SCAN": 21.0}}, {"charge": -2, "net_spin_μB": 1, "structure_in_HSE06": "One In lies on a 7-fold site of Hf, with 7 O at 2.11 to 2.38 Å. One Mg lies on a 7-fold site of Hf, with 7 O at 2.02 to 2.48 Å. Those two atoms are 3.61 Å apart.", "relaxation_is_a_rough_one_from_an_extended_curve_in": "HSE06 and HISS", "relaxation_energy_eV": {"HSE06": 4.09, "DD-r²SCAN": 4.25, "HISS": 4.67, "r²SCAN": 3.72}, "phonon_energy_meV": {"HSE06": 29, "DD-r²SCAN": 31, "HISS": 32, "r²SCAN": 26}, "Huang_Rhys_factor": {"HSE06": 140.0, "DD-r²SCAN": 130.0, "HISS": 140.0, "r²SCAN": 130.0}}], "electron_capture": {"reaction": "In_Hf–Mg_Hf(-1) + e⁻ → In_Hf–Mg_Hf(-2)", "centre": "repulsive", "energy_released_eV": {"HSE06": 3.53, "DD-r²SCAN": 4.24, "HISS": 3.91, "r²SCAN": 3.44}, "barrier_rests_on_an_extended_curve_in": "HSE06, DD-r²SCAN, HISS and r²SCAN", "barrier_on_the_curves_eV": {"HSE06": 0.03, "DD-r²SCAN": 0.0, "HISS": 0.05, "r²SCAN": 0.01}, "Marcus's_barrier_eV": {"HSE06": 0.0, "DD-r²SCAN": 0.02, "HISS": 0.01}, "no_cross_section": "No usable electron–phonon coupling was obtained."}, "hole_capture": {"reaction": "In_Hf–Mg_Hf(-2) + h⁺ → In_Hf–Mg_Hf(-1)", "centre": "attractive", "energy_released_eV": {"HSE06": 2.18, "DD-r²SCAN": 2.34, "HISS": 2.67, "r²SCAN": 1.14}, "barrier_rests_on_an_extended_curve_in": "r²SCAN", "Marcus's_barrier_eV": {"HSE06": 0.13, "DD-r²SCAN": 0.12, "HISS": 0.15}, "no_cross_section": "No usable electron–phonon coupling was obtained."}, "agreement_between_methods": {"the_level_lies": {"in the gap's lower half": "HSE06, DD-r²SCAN, HISS and r²SCAN"}, "the_lower_barrier_on_the_curves_is": {"the electron's": "HSE06, DD-r²SCAN, HISS and r²SCAN"}, "the_electron's_capture_is": {"not inverted": "HSE06, DD-r²SCAN, HISS and r²SCAN"}, "the_hole's_capture_is": {"not inverted": "HSE06, DD-r²SCAN, HISS and r²SCAN"}, "range_of_λ_among_the_hybrids_as_percent_of_its_mean": 18}, "atoms_in_HSE06": {"orbital_that_takes_the_carrier": "By Löwdin's projections at x = 0.43 and one k-point, which can make like atoms differ, it has 47% on O2 (mostly p) and 34% on O11 (mostly p), and 2% on the half of the atoms that is furthest from the defect.", "bonds_and_near_distances_that_change_most_Å_from_-1_to_-2": ["O11–O2 1.455 → 2.707", "O2–In1 3.014 → 2.277", "Hf3–O2 3.002 → 3.695", "O8–Mg1 2.262 → 2.483", "Hf3–O11 2.186 → 1.983", "Hf1–O11 2.185 → 2.000"], "columns": "atom | place at x = 0, in Å from the defect's middle | move to x = 1, in Å | moments at x = 0 and 1, in μB | Bader charges likewise", "nearest_atoms": ["In1 | 0.23 -1.21 -1.31 | 0.04 0.01 0.07 | 0.00 0.01 | 2.01 2.04", "Mg1 | -0.23 1.21 1.31 | 0.06 -0.06 0.15 | 0.00 0.01 | 1.77 1.77", "O1 | -0.84 2.54 -0.10 | 0.01 -0.03 0.02 | 0.00 0.00 | -1.44 -1.44", "O2 | 0.96 -0.47 1.52 | 0.13 0.05 -0.78 | 0.00 0.83 | -0.76 -0.83", "O3 | 1.58 2.14 1.69 | 0.03 -0.04 -0.04 | 0.00 0.02 | -1.39 -1.39", "O4 | 2.00 -2.17 -0.81 | 0.07 -0.10 -0.10 | 0.00 0.00 | -1.34 -1.34", "O5 | 1.43 0.40 -1.93 | 0.02 0.00 -0.03 | 0.00 0.02 | -1.34 -1.33", "O6 | -0.43 -2.67 -2.71 | 0.01 0.01 0.01 | 0.00 0.00 | -1.38 -1.39", "O7 | -1.27 2.58 2.57 | -0.01 0.02 0.01 | 0.00 0.00 | -1.44 -1.43", "O8 | -1.24 -0.06 -0.26 | -0.13 -0.04 -0.05 | 0.00 0.00 | -1.41 -1.40", "O9 | -0.83 -2.76 -0.02 | -0.01 0.01 0.00 | 0.00 0.00 | -1.39 -1.39", "O10 | -1.72 -0.12 2.43 | -0.06 0.00 -0.04 | 0.00 0.00 | -1.43 -1.44", "O11 | 0.88 -0.03 2.90 | -0.28 0.36 0.39 | 0.00 0.02 | -0.80 -1.37", "O12 | -0.91 -0.07 -2.97 | 0.01 0.01 -0.01 | 0.00 0.00 | -1.40 -1.40", "Hf1 | 2.36 1.47 3.47 | -0.11 -0.04 0.03 | 0.00 0.00 | 2.75 2.76", "Hf2 | 2.78 -1.61 1.03 | 0.06 -0.02 -0.09 | 0.00 0.01 | 2.76 2.75", "Hf3 | -0.64 -1.20 3.95 | 0.05 0.08 0.01 | 0.00 0.00 | 2.77 2.75", "O13 | 0.25 -0.34 5.66 | -0.11 -0.17 0.23 | 0.00 0.00 | -1.37 -1.36"]}, "curves_in_HSE06": {"columns": "x | Q in u½Å | the cell's energy in eV above its own minimum, of In_Hf–Mg_Hf(-1) | of In_Hf–Mg_Hf(-2). Brackets mark a point that the curve leaves out, as one charge's electrons are changing their state there or before it, and a dash one that wasn't obtained.", "points": ["-0.26 | -1.48 | 2.662 | –", "-0.21 | -1.17 | 1.448 | –", "-0.15 | -0.83 | 0.627 | –", "-0.10 | -0.58 | 0.278 | (4.174)", "0.00 | 0.00 | 0.000 | (3.630)", "0.14 | 0.81 | 0.319 | 2.270", "0.29 | 1.62 | 0.958 | 1.219", "0.43 | 2.43 | 1.626 | 0.625", "0.57 | 3.24 | 2.163 | 0.316", "0.71 | 4.05 | 2.444 | 0.162", "0.86 | 4.86 | 2.571 | 0.065", "1.00 | 5.67 | (2.664) | 0.000", "1.23 | 7.00 | (2.954) | 0.232", "1.37 | 7.80 | (3.305) | 0.609", "1.56 | 8.84 | (4.066) | 1.421", "1.74 | 9.87 | (5.237) | 2.640"]}, "host_crystal": {"primitive_cell_Å": ["5.1136 0.0000 -0.0068", "0.0000 5.1816 0.0000", "-0.8647 0.0000 5.2237"], "supercell_matrix": [[-1, 2, -1], [1, 2, 1], [2, -1, -1]], "nearest_image_Å": 12.4, "means_over_directions_in_r²SCAN": {"optical_permittivity": 4.55, "static_permittivity": 17.6, "mean_longitudinal_optical_phonon_meV": 83}, "masses_of_one_band_and_valley_in_HSE06": {"electron": {"density_of_states": 1.6, "harmonic_mean": 1.3}, "hole": {"density_of_states": 3.1, "harmonic_mean": 2.7}}}, "notes_on_the_results": {"notes_with_values_in_HSE06_unless_they_name_another_method": ["At the other charge's structure In_Hf–Mg_Hf(-1) has a lower electronic state than the one whose values are given: by 1.07 eV in DD-r²SCAN (net spin 0 μB), 1.18 eV in HISS (net spin 0 μB) and 0.37 eV in r²SCAN (net spin 2 μB).", "In_Hf–Mg_Hf(-2) is never the lowest charge (a negative U), by at least 0.42 eV: -1 and -3 are equal at 1.77 eV from the valence band's edge.", "In the search for starts this pair at -2 lay above its separated parts at every Fermi level, so there it isn't bound, and would last only while they can't move.", "In HSE06, DD-r²SCAN, HISS and r²SCAN an atom moves by over 0.6 Å, so one straight vibration describes the change only roughly.", "In DD-r²SCAN and r²SCAN the carrier changes its orbital on the defect between the minima. The curves keep to one orbital, so barriers beyond that change are less sure.", "In r²SCAN the relaxation energy of In_Hf–Mg_Hf(-1) is from a calculated point that the curves leave out, where the carrier has partly spread. The extended curve passes above it, at 1.83 eV, since the spreading lowers that point and the extension can overshoot, so the hole's barrier is rough."]}, "run_times": ["HSE06 relaxation and search for lower electronic states in our DFT code, 3 runs (144 atoms): 37 to 78 s each on one H100.", "HSE06 in our DFT code: both charges' relaxations, the points of both curves, and the searches for lower electronic states (144 atoms): 350 s on one H100.", "HSE06 relaxation of the perfect supercell, and band edges in the primitive cell, in our DFT code (144 atoms): 19 s on one H200.", "HSE06 electron–phonon couplings with the band edges in our DFT code (144 atoms): 71 s on one H100.", "DD-r²SCAN in our DFT code: both charges' relaxations, the points of both curves, and the searches for lower electronic states (144 atoms): 426 s on one H100.", "DD-r²SCAN relaxation of the perfect supercell, and band edges in the primitive cell, in our DFT code (144 atoms): 17 s on one H200.", "HISS in our DFT code: both charges' relaxations, the points of both curves, and the searches for lower electronic states (144 atoms): 503 s on one H100.", "HISS relaxation of the perfect supercell, and band edges in the primitive cell, in our DFT code (144 atoms): 49 s on one H200.", "r²SCAN in our DFT code: both charges' relaxations, the points of both curves, and the searches for lower electronic states (144 atoms): 2,136 s on 32 vCPUs (AMD EPYC 9755).", "r²SCAN relaxation of the perfect supercell, and band edges in the primitive cell, in our DFT code (144 atoms): 20 s on 32 vCPUs (AMD EPYC)."]}